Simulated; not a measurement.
{"formula": "LiAc3V2O9", "space_group": "C2", "property": "magnetic ground state among collinear orders", "method": {"name": "r²SCAN+U (U = 1 eV on V)", "program": "dft", "known_error": "On oxides and halides with a U in our tests, it told rightly whether a magnet has a net moment or is an antiferromagnet in 158 of 184, missed measured ordered moments by 0.3 μB on average, and gave an order to 10 of 11 that really have none."}, "notes": ["The moments are spins alone, and a site's is that within a sphere whose radius is about 0.4 of its atom's shortest bond.", "A label such as O2 counts that element's sites, in the structure's order.", "The values with spin–orbit coupling rest on a further run, with no atom moved and the spins started along c. All the others leave it out.", "A U can give moments to a compound with one d electron that really has none, as it does the metal SrVO₃, and VO₂, whose ions really pair.", "With a U, an order of the d orbitals can distort a crystal far more than it really does."], "caution": "Some of these results are doubtful; see the notes after them.", "values": {"magnetic_order": "antiferromagnetic", "kind_of_order_is_decided_in_this_method": true, "net_moment_μB_per_formula_unit": 0.0, "site_moments_μB": {"V": [0.73, -0.73], "O2": [0.04, -0.04]}, "with_spin_orbit": {"sizes_of_spin_moments_μB": {"V": 0.73}}, "without_it_on_the_same_k_points": {"sizes_of_spin_moments_μB": {"V": 0.73}}, "list_of_orders": [{"order": "the ground state's order (spins opposed in none of the V–V pairs at 3.98 Å, all at 4.04 Å and all at 5.44 Å)", "energy_meV_per_magnetic_atom": -1.6}, {"order": "spins opposed in all of the V–V pairs at 3.98 Å, none at 4.04 Å and all at 5.44 Å", "energy_meV_per_magnetic_atom": 0.0}, {"order": "parallel spins", "energy_meV_per_magnetic_atom": 0}, {"order": "spins opposed in none of the V–V pairs at 3.98 Å, all at 4.04 Å and none at 5.44 Å", "energy_meV_per_magnetic_atom": 0.3}, {"order": "spins opposed in all of the V–V pairs at 3.98 Å, all at 4.04 Å and none at 5.44 Å", "energy_meV_per_magnetic_atom": 7.9}]}, "structure": {"cell": {"a": 9.726, "b": 5.525, "c": 6.837, "beta": 91.28}, "sites": [["Li", "2a", 0, 0, 0], ["Ac", "2b", 0, 0.0056, 0.5], ["Ac", "4c", 0.1672, 0.4982, 0.8419], ["V", "4c", 0.1655, 0.5027, 0.3259], ["O", "2b", 0, 0.5077, 0.5], ["O", "4c", 0.0841, 0.7306, 0.1747], ["O", "4c", 0.0891, 0.2461, 0.1806], ["O", "4c", 0.1735, 0.9921, 0.8261], ["O", "4c", 0.2497, 0.2848, 0.5136]], "relaxed_in": "r²SCAN+U (U = 1 eV on V)", "starting_structure": "a calculated one from the Alexandria database"}, "ground_state": {"method": "r²SCAN+U", "program": "dft", "energy_above_hull_meV_per_atom": 0}, "notes_on_the_results": {"notes": ["By their coarse meshes of k-points, the list's energies can be several meV off.", "The crystal's relaxation began in space group P-3m1 with 15 atoms in the primitive cell, and didn't keep that symmetry.", "Spins are parallel out to 3.98 Å, and opposed in all of the V–V pairs at 4.05 Å and in all at 5.44 Å. The spins form (100) layers 1.6 to 3.2 Å apart, two up and two down. The pairs that O bridges at over 140° are V–O–V at 3.98 Å (169°), all parallel; and V–O–V at 4.05 Å (178°), all opposed.", "This is the lowest state found from 11 collinear starts. The list's distances and energies, per V, are from rougher runs with fewer k-points, on the structure relaxed from parallel spins. With the two compared states relaxed and with the full k-points, this state lies 1.7 meV per V below parallel spins. The list leaves out further states, from +2.0 up.", "The electrons with a U may settle in several states, and this is the lowest that a search found in this cell. The orbitals with a U have less symmetry than the starting structure, and the atoms were free to follow. A run that starts from free atoms' orbitals, with high parallel spins, ends instead in a metal. That lies 21 meV per atom above the lowest state that a search of the orbitals finds, with both on a starting guess that a learned potential had relaxed and DFT hadn't."]}}